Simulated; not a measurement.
{"formula": "BaGa(PO4)2", "space_group": "P-3", "property": "band gap", "method": {"name": "HSE06, without phonons or spin–orbit coupling", "program": "dft", "known_error": "In our tests HSE06 and r²SCAN disagreed on which magnets are half-metals, as on Co₂MnSi and Co₂FeSi, and we have no test of one spin's gap against measurement."}, "notes": ["HSE06 exaggerates a metal's splitting of the spins, and can make a half-metal of one that really has no such gap, or no moments.", "The calculation keeps the crystal's symmetry, so it could miss a gap that needs orbitals or charges to order, or atoms to pair.", "The remaining notes are on the crystal's structure and ground state.", "r²SCAN can give a metal moments that are too large, or that the real one lacks, and can choose the wrong order."], "caution": "The crystal's structure or ground state is in some doubt; see the notes after the results.", "structure": {"cell": {"a": 4.971, "c": 7.429}, "sites": [["Ba", "1a", 0, 0, 0], ["Ga", "1b", 0, 0, 0.5], ["P", "2d", "1/3", "2/3", 0.2809], ["O", "2d", "1/3", "2/3", 0.0733], ["O", "6g", 0.0808, 0.3425, 0.3403]], "relaxed_in": "r²SCAN", "starting_structure": "a calculated one from the Alexandria database"}, "values": {"band_gap_eV": 0.0, "gap_of_one_spin_eV": 7.63, "sizes_of_the_largest_moments_within_atomic_spheres_μB": {"O": 0.2}}, "ground_state": {"method": "r²SCAN", "program": "dft", "energy_above_hull_meV_per_atom": 84, "band_gap_eV": 0.0, "magnetic_order": "ferromagnetic"}, "notes_on_the_results": {"notes": ["It is a half-metal in HSE06: the majority spin has a gap of 7.63 eV, with the Fermi level about 0.6 eV above the gap's lower edge.", "In r²SCAN it is a half-metal too.", "The remaining notes are on the crystal's structure and ground state.", "The ground state's Fermi level lies about 0.3 eV below a gap of about 5.9 eV, with 1 hole between them for every 12 atoms. The crystal's carriers and moments are those of holes in its anions' p bands. A functional without exact exchange spreads such holes too far, and so can a hybrid on the same symmetric structure. A real crystal would probably trap them, on single anions or in bonds between two, and not be a magnetic metal."]}, "run_times": {"this_property": ["HSE06 single point with band energies (12 atoms, 144 k-points, bands at 6 k-points, spin-polarised): 68 s on 16 vCPUs (AMD EPYC)."]}}